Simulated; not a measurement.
{"material": "amorphous SiO₂/largely crystalline HfO₂ with an oxide layer of 50% Mg and 50% Po, at 10.9×10¹⁴ cations/cm²", "family": "thinner and thicker dipole layers between amorphous silica and largely crystalline hafnia", "design": {"dopant": "Mg", "codopant": "Po", "share": 50, "cations": 12}, "added_cations_1e14_per_cm2": {"Mg": 5.44, "Po": 5.44}, "method": "Learned potentials made this structure. NEP89 quenched the two films, and PET-MAD relaxed them, and then, with every mass set to 25 u, melted the middle of the stack at 5000 K, held it at 3200 K for 4.5 ps, cooled it to 1400 K in 9 ps and then to 100 K, and relaxed it. r²SCAN at 500 eV (PAW, Γ point, dipole correction) then relaxed it for up to 12 steps, towards 0.12 eV/Å. Atoms tagged 0 stayed where the potentials put them, and those tagged 2 moved as one body. The undoped stacks' and crystalline oxides' values were calculated beforehand in the DFT code, with the same PAW files. A threshold shift is the vacuum step of a blank, which is the same stack with a layer of HfO₂, less this stack's. The blank's layer has as many cations as this one. What HSE06 adds to the blank is taken from a blank with eight. No cell was tested for whether bonds still join the silica to the hafnia.", "check_against_measurements": "At this dose the method failed its check. With La, Al and Y, mean shifts from the blank were 0.37 V off, where predicting no shift gives 0.29, though the three came out in the measured order. From the stack with no layer, which wasn't the check's zero, they were 0.20 V off. The measured values were interpolated or scaled from other doses, and the other elements and quantities are unchecked at this one. Measured with Mg alone, in other stacks: −0.2 V (Ritzenthaler et al., ICICDT 2015) and −0.5 V (Sato et al., VLSI Symposium 2008), both at unknown doses. No measured shift was compared for Po.", "limits": "There is no silicon channel, gate metal or fixed charge, and the layer was put at the interface by hand. The potentials have no explicit long-range electrostatics. PET-MAD's energies favour large dipoles more than r²SCAN's do, so it probably exaggerates differences between layers. The slab's free faces can set its gap. The melt's height is fixed by an assumed volume for each oxide, which the added thickness mostly repeats.", "note": "This is one small glass. Its step scatters from glass to glass by 0.6 to 1.2 V, depending on the layer, so only the mean of many is a prediction. A state's shares are as the DFT code divides it among the atoms, and another division would give other shares.", "zero_of_the_shifts": "The blank only adds HfO₂ to HfO₂, which should shift nothing, yet its vacuum step lies 0.41 ± 0.05 V from that of the stack with no layer, for an unknown cause. So the zero of these shifts is unsure by about that much, and those from the blank were mostly more negative than the measured ones.", "threshold_shift_of_all_cells_V": {"mean": -0.661, "standard_error": 0.072, "cells": 127, "mean_from_the_stack_with_no_layer": -0.252}, "r2SCAN": {"vacuum_step_hafnia_less_silica_eV": -0.257, "slab_gap_eV": 2.067, "highest_filled_state_shares": {"Si": 0.0, "O": 0.96, "Hf": 0.04, "Mg": 0.0, "Po": 0.0}, "lowest_empty_state_shares": {"Si": 0.03, "O": 0.44, "Hf": 0.0, "Mg": 0.01, "Po": 0.51}, "threshold_shift_V": -1.971, "largest_force_left_eV_per_angstrom": 0.316, "dopants": {"Mg": {"effective_coordination_number": 4.3, "oxygen_bond_angstrom": 2.028, "share_of_its_oxygens_on_Si": 0.57, "share_of_its_oxygens_on_Hf": 0.48}, "Po": {"effective_coordination_number": 3.88, "oxygen_bond_angstrom": 2.108, "share_of_its_oxygens_on_Si": 0.26, "share_of_its_oxygens_on_Hf": 0.52}}, "Si_O_Si_bridges": 37, "oxygens_on_one_Si": 22, "O_O_bonds": 0}, "structure_from_the_learned_potentials": {"cell_angstrom": [10.5, 10.5, 30.0], "elements": "Si O O O O O O Si O Si O O Si O Si Si O O O O O O O Si O Si Si Si O Si O O Si O Si O O O Si Si O O O O O O Si Si O O O O O O Si Si O O O O O Si Si O O O O Si O Si O Si O Hf Hf O Hf Hf Hf O O Hf Hf O O Hf Hf O Hf O O O O O O O Hf O Hf Hf O O O Hf O O O O O O Hf O O Hf O O O Hf O O O Hf O O O Hf O Hf O O O O O O O Hf Hf O Hf Hf O O O O O Mg Po Mg Mg O O O O Po O Po O O O O Po O O O O Mg O O O Mg O Mg Po Po", "tags": "000101010101000101100110101010011100000101101001111000110010110010111110122221212221221211212122211112212211221111111222222112211121212112212111111111111111111111111111111111", "positions_angstrom": [[4.192, 7.309, 6.245], [10.113, 2.678, 6.921], [5.676, 0.878, 5.123], [2.24, 2.06, 11.219], [7.445, 2.252, 6.628], [1.529, 10.225, 12.097], [2.158, 2.069, 6.399], [2.284, 2.204, 17.243], [2.629, 6.923, 6.017], [1.991, 1.2, 12.61], [1.363, 6.406, 8.345], [4.178, 3.234, 9.954], [7.486, 5.762, 8.579], [6.693, 7.176, 8.466], [5.198, 10.013, 5.942], [8.569, 0.279, 9.759], [8.448, 8.192, 6.378], [7.736, 5.116, 10.026], [2.292, 1.184, 15.985], [10.499, 6.681, 5.978], [5.989, 3.708, 5.255], [7.307, 8.489, 13.805], [0.737, 8.01, 11.341], [3.377, 1.341, 7.195], [9.459, 9.485, 12.676], [1.363, 6.176, 6.718], [8.915, 8.643, 13.98], [5.959, 2.256, 6.005], [4.417, 0.677, 10.683], [1.162, 3.162, 7.081], [6.44, 9.789, 6.963], [8.97, 3.021, 11.296], [1.251, 4.959, 9.268], [10.053, 10.483, 10.41], [8.837, 1.728, 7.226], [5.156, 6.067, 5.885], [8.263, 9.516, 8.781], [6.666, 4.734, 7.625], [5.213, 7.354, 9.083], [7.409, 3.239, 14.95], [4.788, 8.552, 5.339], [2.194, 1.671, 18.774], [4.839, 5.946, 9.838], [4.737, 2.256, 7.105], [5.334, 1.173, 18.672], [1.644, 3.34, 8.637], [6.424, 5.077, 6.031], [5.546, 0.142, 17.456], [4.748, 9.198, 17.547], [4.11, 4.865, 12.154], [7.657, 2.914, 16.541], [8.926, 6.031, 7.896], [8.643, 1.626, 8.833], [3.774, 10.405, 6.611], [9.173, 5.482, 13.819], [9.004, 4.523, 10.888], [4.245, 7.67, 7.842], [7.83, 5.786, 5.53], [5.31, 8.652, 10.031], [1.404, 4.589, 6.394], [2.412, 5.155, 10.37], [0.145, 9.451, 11.516], [8.938, 6.659, 6.385], [8.978, 0.225, 6.613], [4.13, 8.348, 12.478], [2.813, 1.052, 8.692], [10.361, 4.878, 10.034], [3.384, 1.778, 10.075], [7.546, 0.416, 11.014], [3.986, 4.749, 10.531], [5.341, 6.613, 14.811], [8.029, 9.513, 7.171], [1.122, 6.943, 20.505], [9.544, 1.517, 24.45], [4.297, 9.35, 23.349], [0.798, 7.911, 24.874], [6.045, 1.515, 24.451], [0.736, 10.241, 15.605], [9.544, 6.766, 24.449], [4.072, 1.642, 20.821], [2.546, 8.234, 23.057], [7.794, 9.353, 23.353], [2.546, 6.763, 24.446], [4.29, 4.321, 21.256], [0.792, 5.47, 24.816], [0.796, 4.1, 23.348], [9.462, 0.573, 20.744], [7.79, 5.473, 24.823], [2.344, 0.409, 20.72], [0.708, 9.756, 21.253], [7.796, 2.665, 24.876], [9.276, 10.284, 18.832], [6.046, 2.986, 23.061], [2.508, 9.353, 19.345], [7.797, 7.914, 24.877], [4.295, 7.911, 24.875], [7.794, 4.103, 23.351], [6.101, 9.308, 19.711], [8.625, 1.359, 17.546], [5.78, 0.579, 20.747], [8.277, 9.257, 21.016], [2.546, 2.983, 23.056], [4.293, 2.662, 24.875], [1.112, 7.985, 18.571], [7.791, 0.224, 24.825], [9.534, 0.264, 22.866], [2.7, 4.357, 19.157], [0.064, 4.708, 14.308], [0.798, 2.662, 24.874], [2.541, 0.259, 22.864], [2.755, 5.697, 20.759], [1.179, 3.403, 17.214], [10.016, 4.86, 18.929], [0.676, 3.216, 19.414], [0.744, 1.754, 20.859], [10.054, 1.365, 16.25], [9.532, 7.069, 14.196], [0.796, 9.35, 23.349], [9.544, 8.238, 23.061], [6.041, 0.263, 22.865], [0.792, 0.221, 24.818], [4.295, 4.101, 23.348], [2.542, 5.509, 22.864], [3.767, 2.923, 17.033], [0.884, 9.387, 17.253], [6.046, 6.763, 24.45], [6.04, 5.512, 22.863], [6.049, 5.314, 20.786], [2.927, 6.87, 18.76], [2.305, 6.405, 13.606], [4.296, 0.22, 24.821], [5.195, 0.713, 15.975], [6.046, 8.236, 23.062], [9.646, 7.602, 18.928], [9.533, 5.513, 22.864], [4.16, 2.137, 15.053], [4.29, 8.428, 19.503], [9.545, 2.987, 23.061], [2.546, 1.514, 24.448], [7.975, 8.783, 19.062], [4.295, 5.469, 24.82], [7.089, 6.589, 19.425], [7.784, 4.513, 21.28], [0.842, 4.448, 21.147], [5.863, 4.17, 19.096], [10.292, 2.748, 14.911], [1.942, 4.484, 13.002], [2.169, 8.328, 12.684], [4.304, 2.86, 19.242], [4.162, 9.602, 21.225], [4.496, 6.827, 20.748], [5.845, 3.11, 14.575], [7.174, 10.305, 17.437], [2.925, 5.349, 17.27], [4.997, 6.135, 17.443], [6.859, 5.417, 17.7], [2.882, 3.816, 14.614], [3.404, 1.171, 13.418], [1.502, 8.834, 14.455], [8.44, 2.33, 14.096], [6.041, 8.283, 15.584], [9.454, 2.255, 19.078], [0.785, 1.835, 13.47], [1.289, 6.67, 16.882], [9.005, 5.476, 12.233], [4.351, 6.52, 13.222], [7.586, 1.343, 20.816], [7.957, 4.823, 14.674], [9.359, 9.462, 15.256], [0.941, 7.066, 15.016], [7.346, 7.522, 16.952], [8.653, 1.523, 12.352], [9.701, 6.002, 20.545], [5.44, 9.757, 11.689]]}, "structure_after_r2SCAN": {"cell_angstrom": [10.5, 10.5, 30.0], "elements": "Si O O O O O O Si O Si O O Si O Si Si O O O O O O O Si O Si Si Si O Si O O Si O Si O O O Si Si O O O O O O Si Si O O O O O O Si Si O O O O O Si Si O O O O Si O Si O Si O Hf Hf O Hf Hf Hf O O Hf Hf O O Hf Hf O Hf O O O O O O O Hf O Hf Hf O O O Hf O O O O O O Hf O O Hf O O O Hf O O O Hf O O O Hf O Hf O O O O O O O Hf Hf O Hf Hf O O O O O Mg Po Mg Mg O O O O Po O Po O O O O Po O O O O Mg O O O Mg O Mg Po Po", "tags": "000101010101000101100110101010011100000101101001111000110010110010111110122221212221221211212122211112212211221111111222222112211121212112212111111111111111111111111111111111", "positions_angstrom": [[4.192, 7.309, 6.245], [10.113, 2.678, 6.921], [5.676, 0.878, 5.123], [2.25, 2.104, 11.175], [7.445, 2.252, 6.628], [1.394, 10.417, 12.344], [2.158, 2.069, 6.399], [2.232, 2.248, 17.132], [2.629, 6.923, 6.017], [2.026, 1.393, 12.644], [1.363, 6.406, 8.345], [4.201, 3.228, 9.913], [7.486, 5.762, 8.579], [6.693, 7.176, 8.466], [5.198, 10.013, 5.942], [8.561, 0.285, 9.77], [8.448, 8.192, 6.378], [7.742, 5.15, 10.037], [2.252, 1.21, 15.888], [10.499, 6.681, 5.978], [5.989, 3.708, 5.255], [7.192, 8.728, 13.914], [0.755, 8.156, 11.485], [3.377, 1.341, 7.195], [9.371, 9.605, 12.771], [1.363, 6.176, 6.718], [8.809, 8.749, 14.071], [5.959, 2.256, 6.005], [4.391, 0.658, 10.691], [1.162, 3.162, 7.081], [6.44, 9.789, 6.963], [8.914, 3.016, 11.249], [1.256, 4.953, 9.267], [10.024, 10.517, 10.476], [8.837, 1.728, 7.226], [5.156, 6.067, 5.885], [8.263, 9.516, 8.781], [6.666, 4.734, 7.625], [5.213, 7.354, 9.083], [7.487, 3.256, 14.936], [4.788, 8.552, 5.339], [2.086, 1.727, 18.656], [4.844, 5.926, 9.794], [4.737, 2.256, 7.105], [5.315, 1.231, 18.614], [1.644, 3.34, 8.637], [6.424, 5.077, 6.031], [5.487, 0.177, 17.408], [4.633, 9.27, 17.513], [4.128, 4.856, 12.119], [7.642, 2.932, 16.53], [8.926, 6.031, 7.896], [8.643, 1.626, 8.833], [3.774, 10.405, 6.611], [9.164, 5.55, 13.831], [9.004, 4.526, 10.884], [4.245, 7.67, 7.842], [7.83, 5.786, 5.53], [5.301, 8.595, 10.101], [1.404, 4.589, 6.394], [2.426, 5.145, 10.349], [0.106, 9.57, 11.662], [8.938, 6.659, 6.385], [8.978, 0.225, 6.613], [4.152, 8.444, 12.592], [2.813, 1.052, 8.692], [10.369, 4.876, 10.042], [3.4, 1.784, 10.062], [7.509, 0.421, 11.002], [3.998, 4.737, 10.507], [5.537, 6.51, 14.663], [8.029, 9.513, 7.171], [1.011, 6.916, 20.512], [9.455, 1.502, 24.386], [4.207, 9.336, 23.285], [0.708, 7.897, 24.809], [5.956, 1.501, 24.386], [0.718, 10.212, 15.708], [9.455, 6.752, 24.385], [3.978, 1.638, 20.736], [2.457, 8.219, 22.992], [7.704, 9.339, 23.288], [2.456, 6.749, 24.382], [4.194, 4.306, 21.166], [0.702, 5.456, 24.751], [0.706, 4.085, 23.283], [9.38, 0.576, 20.697], [7.701, 5.458, 24.758], [2.263, 0.405, 20.686], [0.606, 9.739, 21.164], [7.707, 2.651, 24.812], [9.196, 10.284, 18.792], [5.956, 2.971, 22.996], [2.446, 9.347, 19.34], [7.707, 7.9, 24.812], [4.205, 7.897, 24.811], [7.704, 4.088, 23.286], [6.022, 9.33, 19.642], [8.571, 1.331, 17.496], [5.702, 0.582, 20.695], [8.18, 9.241, 20.97], [2.456, 2.969, 22.991], [4.204, 2.648, 24.81], [1.007, 7.973, 18.642], [7.701, 0.209, 24.76], [9.444, 0.25, 22.801], [2.533, 4.378, 19.062], [0.121, 4.929, 14.366], [0.708, 2.647, 24.81], [2.451, 0.245, 22.8], [2.632, 5.687, 20.715], [1.103, 3.429, 16.963], [9.915, 4.859, 18.903], [0.581, 3.226, 19.362], [0.668, 1.75, 20.785], [10.042, 1.361, 16.248], [9.39, 7.161, 14.167], [0.706, 9.335, 23.284], [9.454, 8.223, 22.997], [5.951, 0.248, 22.8], [0.702, 0.206, 24.753], [4.206, 4.086, 23.283], [2.452, 5.494, 22.799], [3.721, 2.964, 16.974], [0.846, 9.431, 17.368], [5.956, 6.749, 24.385], [5.95, 5.498, 22.799], [5.913, 5.346, 20.719], [2.842, 6.877, 18.745], [2.352, 6.457, 13.615], [4.206, 0.206, 24.756], [5.155, 0.745, 15.919], [5.957, 8.222, 22.997], [9.532, 7.58, 18.895], [9.443, 5.498, 22.8], [4.213, 2.226, 15.016], [4.219, 8.439, 19.448], [9.455, 2.973, 22.997], [2.456, 1.5, 24.383], [7.892, 8.794, 19.013], [4.205, 5.455, 24.755], [6.974, 6.629, 19.348], [7.705, 4.579, 21.162], [0.759, 4.415, 21.094], [5.654, 4.306, 18.954], [10.501, 2.934, 15.159], [1.96, 4.547, 13.028], [2.186, 8.418, 12.812], [4.209, 2.872, 19.172], [4.105, 9.604, 21.173], [4.4, 6.825, 20.7], [5.941, 3.086, 14.487], [7.102, 10.3, 17.362], [2.83, 5.412, 17.233], [4.926, 6.373, 17.302], [6.72, 5.527, 17.617], [2.987, 3.953, 14.602], [3.472, 1.279, 13.376], [1.465, 8.799, 14.566], [8.584, 2.405, 14.117], [5.882, 8.217, 15.58], [9.373, 2.258, 19.014], [0.984, 2.325, 13.464], [1.197, 6.67, 16.884], [9.036, 5.453, 12.244], [4.364, 6.506, 13.19], [7.508, 1.347, 20.763], [7.992, 4.857, 14.709], [9.332, 9.476, 15.368], [0.858, 7.005, 14.993], [7.303, 7.571, 16.867], [8.558, 1.573, 12.366], [9.546, 5.967, 20.527], [5.443, 9.779, 11.7]]}, "run_times": ["melt and quench of 2 cells with the learned potential PET-MAD, 64 runs (174 atoms): 2,159 to 5,844 s each on 4 vCPUs (AMD EPYC, Intel Xeon).", "r²SCAN relaxation, 128 runs (174 atoms): 508 to 2,954 s each on 16 vCPUs (AMD EPYC, Intel Xeon).", "HSE06 single point, 4 runs (174 atoms): 959 to 1,443 s each on 16 vCPUs (AMD EPYC)."]}